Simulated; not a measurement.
{"material": "amorphous SiO₂/largely crystalline HfO₂ with an oxide layer of 75% Na and 25% In", "family": "dipole layers between amorphous silica and largely crystalline hafnia", "design": {"dopant": "In", "codopant": "Na", "share": 75}, "added_cations_1e14_per_cm2": {"In": 1.81, "Na": 5.44}, "method": "Learned potentials made this structure. NEP89 quenched the two films, and PET-MAD relaxed them, and then, with every mass set to 25 u, melted the middle of the stack at 5000 K, held it at 3200 K for 4.5 ps, cooled it to 1400 K in 9 ps and then to 100 K, and relaxed it. r²SCAN at 500 eV (PAW, Γ point, dipole correction) then relaxed it for up to 12 steps, towards 0.12 eV/Å. Atoms tagged 0 stayed where the potentials put them, and those tagged 2 moved as one body. The undoped stacks' and crystalline oxides' values were calculated beforehand in the DFT code, with the same PAW files. A threshold shift is the vacuum step of a blank, which is the same stack with a layer of HfO₂, less this stack's.", "check_against_measurements": "This method missed its check: for six elements, differences between mean shifts were 0.32 V off, where 0.25 was allowed and predicting no change gives 0.44. That supports a large change's direction, and not its size. The other quantities are unchecked. No measured shift was compared for In. No measured shift was compared for Na.", "limits": "There is no silicon channel, gate metal or fixed charge, and the layer was put at the interface by hand. The potentials have no explicit long-range electrostatics. PET-MAD's energies favour large dipoles more than r²SCAN's do, so it probably exaggerates differences between layers. The slab's free faces can set its gap. The melt's height is fixed by an assumed volume for each oxide, which the added thickness mostly repeats.", "note": "This is one small glass. Its step scatters from glass to glass by 0.6 to 1.2 V, depending on the layer, so only the mean of many is a prediction. A state's shares are as the DFT code divides it among the atoms, and another division would give other shares.", "zero_of_the_shifts": "The blank only adds HfO₂ to HfO₂, which should shift nothing, yet its vacuum step lies 0.26 ± 0.05 V from that of the stack with no layer, for an unknown cause. So the zero of these shifts is unsure by about that much, and those from the blank were mostly more negative than the measured ones.", "threshold_shift_of_all_cells_V": {"mean": -1.382, "standard_error": 0.087, "cells": 126, "mean_from_the_stack_with_no_layer": -1.115}, "r2SCAN": {"vacuum_step_hafnia_less_silica_eV": -0.537, "slab_gap_eV": 3.77, "highest_filled_state_shares": {"O": 0.95, "Si": 0.0, "Hf": 0.05, "Na": 0.0, "In": 0.0}, "lowest_empty_state_shares": {"O": 0.55, "Si": 0.06, "Hf": 0.1, "Na": 0.1, "In": 0.19}, "threshold_shift_V": -0.987, "largest_force_left_eV_per_angstrom": 0.1, "dopants": {"In": {"effective_coordination_number": 4.85, "oxygen_bond_angstrom": 2.124, "share_of_its_oxygens_on_Si": 0.6, "share_of_its_oxygens_on_Hf": 0.5}, "Na": {"effective_coordination_number": 3.18, "oxygen_bond_angstrom": 2.317, "share_of_its_oxygens_on_Si": 0.67, "share_of_its_oxygens_on_Hf": 0.61}}, "Si_O_Si_bridges": 42, "oxygens_on_one_Si": 12, "O_O_bonds": 0}, "structure_from_the_learned_potentials": {"cell_angstrom": [10.5, 10.5, 29.0], "elements": "O Si Si O O O Si O O O O Si O Si Si O Si Si O O O Si Si O O O O O O O O O Si O O O Si Si O O O Si O O O O Si O Si O Si O O O O Si O O Si Si O O Si Si O O Si O Si O O O Hf O O Hf O O Hf O O O Hf Hf Hf O O Hf O O Hf O O Hf O O O Hf O O O O O O Hf Hf O O O O O O O O O O O Hf Hf O O O O O O Hf Hf O O Hf O O Hf Hf Hf O O O O Hf O Hf Hf Hf Na Na Na O Na O O O In O In Na O Na", "tags": "11011110011110101111101110110111100101000000001100000110011111001001000012212211222112212211122211111112211121121222122111212212221122222111122111111111111111", "positions_angstrom": [[1.234, 2.491, 10.078], [1.6, 8.033, 9.702], [0.545, 3.571, 9.1], [10.495, 3.086, 12.489], [10.481, 4.673, 10.105], [8.686, 1.689, 10.125], [3.345, 3.405, 13.683], [4.433, 6.752, 5.513], [5.133, 9.379, 6.009], [9.868, 10.008, 11.031], [4.852, 5.469, 9.761], [9.953, 6.021, 10.775], [9.631, 5.521, 12.284], [8.955, 9.348, 7.149], [9.161, 3.983, 12.822], [5.259, 4.156, 5.569], [0.851, 9.87, 11.753], [6.845, 7.168, 13.337], [1.881, 9.35, 10.59], [6.131, 1.577, 10.565], [7.91, 3.036, 12.201], [8.358, 6.497, 8.403], [4.854, 8.872, 11.971], [4.828, 3.989, 13.365], [8.676, 4.119, 14.329], [4.256, 7.725, 7.95], [8.655, 6.535, 9.976], [2.85, 6.788, 15.064], [6.817, 6.023, 8.327], [2.696, 9.609, 15.589], [7.058, 5.672, 12.732], [7.984, 7.836, 14.279], [5.942, 0.116, 9.741], [9.848, 2.943, 8.126], [9.446, 10.3, 8.363], [5.75, 6.672, 14.5], [4.066, 5.213, 5.947], [1.265, 2.43, 11.724], [5.896, 3.523, 7.979], [5.955, 1.586, 6.054], [10.474, 4.151, 5.836], [6.244, 3.152, 6.433], [1.408, 8.662, 8.186], [2.59, 8.597, 5.946], [10.284, 9.016, 6.224], [8.441, 7.936, 7.723], [7.453, 2.562, 10.716], [0.432, 7.289, 10.585], [6.064, 0.06, 6.667], [7.864, 3.404, 6.247], [1.165, 8.214, 6.653], [2.559, 4.74, 5.499], [1.379, 4.453, 8.002], [7.417, 9.939, 9.858], [4.91, 9.697, 10.547], [1.242, 4.994, 6.451], [0.971, 6.608, 6.482], [2.6, 6.749, 9.601], [2.807, 5.323, 15.678], [8.908, 0.091, 9.862], [3.738, 7.705, 12.057], [7.129, 4.01, 10.073], [9.262, 3.897, 6.911], [3.867, 6.323, 8.74], [4.493, 9.854, 13.192], [5.434, 0.229, 8.167], [4.122, 8.143, 6.352], [4.29, 9.157, 19.414], [6.134, 4.733, 9.04], [9.126, 5.378, 7.553], [7.634, 10.082, 6.51], [3.843, 5.244, 7.546], [3.494, 9.301, 17.309], [5.495, 7.772, 21.684], [5.493, 10.495, 21.491], [6.995, 3.89, 17.501], [8.994, 7.771, 21.683], [7.246, 5.285, 23.445], [2.122, 2.034, 19.029], [5.332, 2.9, 18.232], [8.997, 10.495, 21.491], [0.244, 2.845, 23.495], [8.994, 3.992, 23.072], [4.317, 2.4, 16.476], [6.531, 4.608, 14.457], [3.743, 5.286, 23.446], [8.992, 2.521, 21.683], [5.515, 7.558, 19.108], [3.743, 8.094, 23.498], [7.244, 2.844, 23.501], [9.201, 3.55, 19.685], [1.764, 5.331, 16.941], [2.113, 10.476, 18.459], [8.996, 9.242, 23.074], [0.245, 8.094, 23.497], [0.245, 0.036, 23.448], [8.618, 7.705, 17.375], [1.829, 5.746, 18.911], [3.61, 2.049, 14.537], [5.231, 8.081, 17.158], [2.23, 4.344, 14.433], [2.259, 7.808, 18.234], [0.368, 7.081, 19.871], [0.243, 5.286, 23.446], [1.995, 3.992, 23.072], [8.739, 8.117, 19.228], [3.857, 6.371, 19.879], [0.153, 4.647, 19.022], [7.244, 0.034, 23.448], [3.836, 1.429, 19.922], [6.282, 2.914, 15.721], [8.996, 5.245, 21.488], [6.966, 9.238, 19.072], [1.995, 10.494, 21.491], [5.495, 5.246, 21.489], [5.495, 2.521, 21.685], [7.258, 4.094, 19.566], [5.495, 3.992, 23.072], [7.244, 6.657, 21.972], [0.196, 1.95, 19.814], [5.654, 5.584, 18.249], [2.416, 2.291, 17.118], [1.995, 2.52, 21.683], [8.779, 3.01, 17.77], [3.744, 2.845, 23.498], [3.744, 1.405, 21.974], [4.962, 4.408, 19.613], [7.245, 8.093, 23.499], [1.993, 5.245, 21.489], [1.994, 9.241, 23.073], [10.191, 9.505, 19.266], [7.278, 6.848, 19.932], [0.243, 6.656, 21.971], [5.495, 9.242, 23.074], [0.243, 1.406, 21.972], [1.994, 7.772, 21.681], [3.744, 0.036, 23.449], [1.299, 0.882, 12.191], [7.347, 5.339, 16.181], [1.509, 8.983, 19.678], [7.184, 1.347, 19.895], [7.243, 1.406, 21.974], [3.744, 6.657, 21.971], [5.575, 0.355, 19.294], [4.626, 5.704, 11.974], [8.978, 0.724, 18.604], [10.219, 4.268, 16.426], [4.154, 4.479, 16.072], [1.666, 0.852, 14.79], [2.969, 3.986, 19.255], [4.779, 0.476, 17.339], [6.332, 8.174, 12.17], [2.948, 8.458, 13.901], [2.652, 3.091, 12.221], [6.985, 7.427, 16.157], [10.134, 7.432, 14.051], [0.968, 8.993, 13.092], [5.443, 1.32, 13.317]]}, "structure_after_r2SCAN": {"cell_angstrom": [10.5, 10.5, 29.0], "elements": "O Si Si O O O Si O O O O Si O Si Si O Si Si O O O Si Si O O O O O O O O O Si O O O Si Si O O O Si O O O O Si O Si O Si O O O O Si O O Si Si O O Si Si O O Si O Si O O O Hf O O Hf O O Hf O O O Hf Hf Hf O O Hf O O Hf O O Hf O O O Hf O O O O O O Hf Hf O O O O O O O O O O O Hf Hf O O O O O O Hf Hf O O Hf O O Hf Hf Hf O O O O Hf O Hf Hf Hf Na Na Na O Na O O O In O In Na O Na", "tags": "11011110011110101111101110110111100101000000001100000110011111001001000012212211222112212211122211111112211121121222122111212212221122222111122111111111111111", "positions_angstrom": [[1.202, 2.501, 10.102], [1.592, 8.055, 9.716], [0.545, 3.571, 9.1], [10.404, 3.097, 12.534], [10.471, 4.676, 10.101], [8.655, 1.716, 10.111], [3.191, 3.628, 13.704], [4.433, 6.752, 5.513], [5.133, 9.379, 6.009], [9.809, 10.048, 11.029], [4.847, 5.465, 9.758], [9.942, 6.021, 10.778], [9.584, 5.535, 12.284], [8.955, 9.348, 7.149], [9.079, 4.022, 12.858], [5.259, 4.156, 5.569], [0.791, 9.931, 11.738], [6.735, 7.296, 13.326], [1.809, 9.409, 10.566], [6.105, 1.623, 10.541], [7.851, 3.065, 12.213], [8.358, 6.497, 8.403], [4.763, 8.996, 11.992], [4.694, 4.163, 13.385], [8.563, 4.193, 14.355], [4.256, 7.725, 7.95], [8.653, 6.54, 9.972], [2.68, 7.057, 15.131], [6.817, 6.023, 8.327], [2.506, 9.902, 15.557], [7.001, 5.791, 12.761], [7.816, 8.022, 14.285], [5.907, 0.157, 9.749], [9.848, 2.943, 8.126], [9.446, 10.3, 8.363], [5.585, 6.826, 14.446], [4.066, 5.213, 5.947], [1.192, 2.486, 11.753], [5.896, 3.523, 7.979], [5.955, 1.586, 6.054], [10.474, 4.151, 5.836], [6.244, 3.152, 6.433], [1.408, 8.662, 8.186], [2.59, 8.597, 5.946], [10.284, 9.016, 6.224], [8.441, 7.936, 7.723], [7.43, 2.583, 10.724], [0.431, 7.28, 10.58], [6.064, 0.06, 6.667], [7.864, 3.404, 6.247], [1.165, 8.214, 6.653], [2.559, 4.74, 5.499], [1.379, 4.453, 8.002], [7.378, 9.967, 9.852], [4.831, 9.801, 10.557], [1.242, 4.994, 6.451], [0.971, 6.608, 6.482], [2.62, 6.78, 9.618], [2.605, 5.576, 15.697], [8.868, 0.116, 9.848], [3.602, 7.88, 12.088], [7.144, 4.031, 10.065], [9.262, 3.897, 6.911], [3.867, 6.323, 8.74], [4.477, 9.975, 13.236], [5.434, 0.229, 8.167], [4.122, 8.143, 6.352], [3.989, 9.475, 19.42], [6.134, 4.733, 9.04], [9.126, 5.378, 7.553], [7.634, 10.082, 6.51], [3.843, 5.244, 7.546], [3.201, 9.609, 17.327], [5.173, 8.144, 21.714], [5.171, 10.867, 21.521], [6.708, 4.188, 17.569], [8.672, 8.143, 21.713], [6.924, 5.658, 23.476], [1.817, 2.37, 19.056], [5.026, 3.235, 18.283], [8.675, 10.867, 21.521], [-0.078, 3.217, 23.526], [8.672, 4.365, 23.102], [4.061, 2.672, 16.535], [6.403, 4.761, 14.481], [3.421, 5.658, 23.476], [8.67, 2.893, 21.713], [5.23, 7.892, 19.11], [3.421, 8.466, 23.528], [6.922, 3.216, 23.531], [8.907, 3.914, 19.737], [1.538, 5.603, 16.945], [1.816, 10.804, 18.47], [8.674, 9.614, 23.104], [-0.077, 8.466, 23.527], [-0.077, 0.408, 23.478], [8.265, 7.983, 17.43], [1.539, 6.082, 18.921], [3.396, 2.283, 14.593], [4.954, 8.394, 17.15], [2.086, 4.624, 14.398], [1.948, 8.142, 18.258], [0.049, 7.442, 19.897], [-0.079, 5.658, 23.476], [1.673, 4.364, 23.102], [8.436, 8.457, 19.264], [3.561, 6.711, 19.892], [-0.145, 5.002, 19.03], [6.922, 0.407, 23.478], [3.523, 1.776, 19.951], [6.059, 3.144, 15.783], [8.674, 5.618, 21.518], [6.659, 9.579, 19.114], [1.673, 10.866, 21.521], [5.173, 5.618, 21.52], [5.173, 2.893, 21.715], [6.961, 4.443, 19.618], [5.173, 4.364, 23.103], [6.922, 7.029, 22.002], [-0.109, 2.309, 19.848], [5.378, 5.908, 18.27], [2.146, 2.621, 17.149], [1.673, 2.892, 21.713], [8.49, 3.329, 17.842], [3.422, 3.217, 23.529], [3.422, 1.778, 22.004], [4.661, 4.755, 19.652], [6.923, 8.466, 23.53], [1.671, 5.618, 21.519], [1.673, 9.614, 23.103], [9.871, 9.859, 19.258], [6.972, 7.197, 19.968], [-0.079, 7.028, 22.002], [5.173, 9.614, 23.104], [-0.079, 1.778, 22.003], [1.672, 8.144, 21.711], [3.422, 0.408, 23.479], [1.261, 0.934, 12.198], [7.138, 5.573, 16.184], [1.18, 9.329, 19.692], [6.856, 1.708, 19.928], [6.921, 1.778, 22.004], [3.422, 7.029, 22.002], [5.269, 0.683, 19.348], [4.539, 5.884, 11.969], [8.656, 1.086, 18.678], [9.955, 4.542, 16.502], [3.941, 4.735, 16.105], [1.414, 1.158, 14.89], [2.66, 4.329, 19.296], [4.49, 0.782, 17.375], [6.215, 8.238, 12.113], [2.819, 8.68, 13.929], [2.531, 3.236, 12.246], [6.699, 7.656, 16.144], [9.974, 7.532, 14.009], [0.856, 9.043, 13.062], [5.288, 1.492, 13.487]]}, "run_times": ["melt and quench of 2 cells with the learned potential PET-MAD, 64 runs (158 atoms): 2,750 to 7,012 s each on 4 vCPUs (AMD EPYC, Intel Xeon).", "r²SCAN relaxation, 126 runs (158 atoms): 117 to 786 s each on 16 vCPUs (AMD EPYC, Intel Xeon).", "HSE06 single point, 4 runs (158 atoms): 365 to 646 s each on 16 vCPUs (AMD EPYC)."]}